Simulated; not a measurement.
{"formula": "Na4CoO3", "space_group": "Cc", "property": "refractive index and optical absorption", "method": {"name": "r²SCAN+U by independent particles, moved to HSE06's gap, without excitons, local fields, phonons or spin–orbit coupling", "program": "dft", "known_error": "We have no test on magnets, and in our tests on 54 other crystals with direct gaps over 1.2 eV, it missed the refractive index measured below the gap by 3% on average."}, "notes": ["In a magnet one shift for all transitions is crude, and those within an ion's own shell, which colour many such crystals, are missing.", "The onsets share the error of HSE06's gap. In our tests on 44 magnetic insulators of 3d metals, HSE06 missed the measured gap, mostly an edge of absorption, by 0.7 eV on average, and was usually too wide.", "The remaining notes are on the crystal's structure and ground state.", "In our tests on oxides, the gap in r²SCAN with a U missed measured ones by 0.5 eV on average, and was about as often too wide as too narrow.", "r²SCAN+U can choose the wrong magnetic order, or give one to a crystal that really has none."], "caution": "The crystal's structure or ground state is in some doubt; see the notes after the results.", "values": {"refractive_index_at_long_wavelengths": 1.73, "electronic_permittivity": 2.99, "refractive_index_at_589_nm": 1.8, "refractive_index_at_589_nm_by_polarisation": {"along b": 1.78, "along c": 1.79, "perpendicular to the bc plane": 1.82}, "birefringence_at_long_wavelengths": 0.035, "birefringence_at_589_nm": 0.035, "abbe_number": 13, "onset_of_direct_absorption_at_1_per_μm_eV": 2.91, "onset_above_band_gap_eV": 0.16, "onset_of_direct_absorption_at_10_per_μm_eV": 4.3, "direct_absorption_at_589_nm_per_μm": 0, "efficiency_of_an_ideal_solar_cell_0.5_μm_thick_by_direct_absorption_percent": 5.3}, "structure": {"cell": {"a": 10.946, "b": 5.72, "c": 8.093, "beta": 113.68}, "sites": [["Na", "4a", 0, 0.158, 0], ["Na", "4a", 0.1002, 0.2877, 0.7187], ["Na", "4a", 0.1764, 0.1646, 0.4034], ["Na", "4a", 0.4035, 0.1555, 0.8143], ["Co", "4a", 0.2726, 0.3536, 0.1199], ["O", "4a", 0.1048, 0.4946, 0.9773], ["O", "4a", 0.2226, 0.0508, 0.1622], ["O", "4a", 0.4365, 0.4916, 0.2094]], "relaxed_in": "r²SCAN+U (U = 2.3 eV on Co)", "starting_structure": "a measured one from the Crystallography Open Database"}, "ground_state": {"method": "r²SCAN+U", "program": "dft", "energy_above_hull_meV_per_atom": 0, "magnetic_order": "antiferromagnetic"}, "notes_on_the_results": {"notes": ["Every transition is moved up by 0.83 eV, which makes the least direct gap 2.78 eV, as in HSE06. The band gap in HSE06 is 2.76 eV, and without phonons nothing is absorbed between the two.", "The transition across r²SCAN+U's least direct gap is weak: its Kane energy 2|p|²/m is 0.03 eV, as a mean over polarisations. That is summed over the 2 transitions within about 0.03 eV of the lowest. The first transition at that point whose mean Kane energy is 1 eV or more lies 1.75 eV higher.", "Some polarisation reaches 1 per μm at 2.85 eV, and at 3.27 eV all of them do, a spread of 0.41 eV. The first polarisation lies along b and the last at 17° from c, 90° apart.", "Up to 10 eV, the mean ε₂, smoothed by 0.1 eV, has peaks of 2.8 at 5.2 eV, 3.4 at 6.3 eV and 2.5 at 7.8 eV.", "Sunlight (AM1.5G) offers 3.5 mA/cm² above the band gap of 2.76 eV, of which a film 500 nm thick on a mirror, with no reflection at its front, absorbs 2.4. With only the radiative loss of a perfect absorber with that gap, a film's efficiency would be 5.3%.", "The remaining notes are on the crystal's structure and ground state.", "The crystal's relaxation moved far from the starting structure."]}, "run_times": {"this_property": ["HSE06 single point with band energies (32 atoms, 18 k-points, bands at 6 k-points, spin-polarised): 87 s on 16 vCPUs (AMD EPYC).", "r²SCAN+U single point with independent-particle optics (32 atoms, 96 k-points, 48-point k-mesh for the optics, 260 bands, k·p interpolation between the k-points, spin-polarised): 2.6 min on 16 vCPUs (AMD EPYC).", "r²SCAN+U single point with independent-particle optics (32 atoms, 96 k-points, 1 k-point for the optics, 66 empty bands, spin-polarised): 3.7 min on 16 vCPUs (AMD EPYC).", "Together these used 2.1 vCPU-hours."]}}